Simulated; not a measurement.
{"formula": "Sr2RhCuZn6", "space_group": "Fm-3m", "property": "relaxed structure and formation energy", "method": {"name": "r²SCAN", "program": "dft", "known_error": "On alloys and other crystals with few anions or none in our tests, it missed measured formation enthalpies by 0.05 eV per atom and volumes by 1.5% on average. Its competing phases and elements may have used any of our builds. Put on one zero, their energies agreed within 0.13 meV per atom in nine of ten, but about one magnetic run in fifty ended in another state."}, "notes": ["A learned potential took the relaxation's first steps, and DFT finished it. No distortion of lower symmetry was looked for, except any that an order of spins or orbitals brings, so the crystal may be unstable against one.", "The hull is built from a list of measured and predicted phases of these elements, in the same method. Most of those were relaxed by a learned potential and then loosely by DFT, which in a few left the potential's cell as it was.", "In our tests the cohesive energies of 22 transition metals missed by 0.4 eV per atom on average, and a compound carries its elements' errors in proportion.", "The states at the Fermi level are averaged over about 0.1 eV.", "The formation energy is relative to fcc Sr (ferromagnetic in r²SCAN, unlike the real metal; the moments lower that metal by about 8 meV per Sr atom), fcc Rh, fcc Cu and hcp Zn.", "Our list of phases has no other structure of this formula, so none was compared."], "values": {"formation_energy_eV_per_atom": -0.22, "energy_above_hull_meV_per_atom": 87, "cohesive_energy_eV_per_atom": 2.4, "band_gap_eV": 0.0, "states_at_fermi_level_per_eV_per_atom": 0.3, "unenhanced_sommerfeld_coefficient_mJ_per_K2_per_mol_of_atoms": 0.71, "density_g_per_cm3": 5.77, "volume_Å3_per_atom": 21.13, "magnetic_order": "none", "dimensions_of_bonding": 3, "is_polar": false, "nearest_neighbours_Å": {"Cu–Zn": 2.33, "Rh–Zn": 2.4, "Sr–Zn": 3.34}, "neighbours": {"Sr": "12 Zn at 3.34 Å [cuboctahedron]", "Rh": "6 Zn at 2.40 Å [octahedron]", "Cu": "6 Zn at 2.33 Å [octahedron]", "Zn": "1 Cu at 2.33 Å, 1 Rh at 2.40 Å (Cu–Zn–Rh 180°), 4 Zn at 3.29 Å and 4 Sr at 3.34 Å"}, "lowest_mixture_of_other_formulas": [{"formula": "SrRhZn2", "space_group": "Pnma", "share_of_atoms": 0.4, "formation_energy_eV_per_atom": -0.416, "structure_is_from": "Alexandria"}, {"formula": "SrZn5", "space_group": "Pnma", "share_of_atoms": 0.3, "formation_energy_eV_per_atom": -0.26, "structure_is_from": "the Materials Project"}, {"formula": "SrCu2Zn3", "space_group": "Cmcm", "share_of_atoms": 0.3, "formation_energy_eV_per_atom": -0.209, "structure_is_from": "Alexandria"}], "energy_above_that_mixture_meV_per_atom": 87}, "structure": {"cell": {"a": 9.454}, "sites": [["Sr", "8c", 0.25, 0.25, 0.25], ["Rh", "4a", 0, 0, 0], ["Cu", "4b", 0.5, 0.5, 0.5], ["Zn", "24e", 0.254, 0, 0]], "relaxed_in": "r²SCAN", "before_relaxation": {"source": "a calculated one from the Alexandria database", "space_group": "Fm-3m", "cell": {"a": 9.588}, "sites": [["Sr", "8c", 0.25, 0.25, 0.25], ["Rh", "4a", 0, 0, 0], ["Cu", "4b", 0.5, 0.5, 0.5], ["Zn", "24e", 0.2539, 0, 0]]}}, "notes_on_the_results": {"notes": ["No lower state came from starting with parallel or opposed spins."]}, "run_times": {"relaxation_and_ground_state": ["The learned potential PET-MAD, first guess at the structure, which DFT may not use (10 atoms): 27 s on 4 vCPUs (AMD EPYC).", "r²SCAN single point, 6 runs (10 atoms): from 8 s (6×6×6 k-mesh, light settings) to 24 s (6×6×6 k-mesh, spin-polarised, light settings) on 4 vCPUs (Intel Xeon), summing to 1.7 min.", "r²SCAN single point, 2 runs (20 atoms, 108 k-points, spin-polarised, light settings): 11 to 16 s each on 16 vCPUs.", "r²SCAN relaxation (10 atoms, 6×6×6 k-mesh, 4 steps): 13 s on 4 vCPUs (Intel Xeon).", "r²SCAN single point with band energies, 3 runs (10 atoms, 6×6×6 k-mesh): from 14 s (bands at 18 k-points) to 22 s (bands at 45 k-points) on 4 vCPUs (Intel Xeon), summing to 52 s.", "r²SCAN single point with band energies (10 atoms, 6×6×6 k-mesh, bands at 134 k-points): 11 s on 16 vCPUs (Intel Xeon).", "Together these used 23 vCPU-minutes."]}}